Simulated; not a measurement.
{"formula": "Sr2CeHgS5", "space_group": "Cmc2_1", "property": "Bader charges", "method": {"name": "r²SCAN+rVV10, with Bader's analysis of the density", "program": "our DFT code", "known_error": "In our tests on over 100 crystals, our DFT code's and VASP's mean charges of an element differed by 0.01 e in the median, and by about 0.3 e at most, in perchlorates, where our DFT code's match a calculation with all the electrons."}, "notes": ["Sites are numbered by element in the order of the structure's list, and are given only where an element's atoms differ by 0.05 e or more.", "A Bader charge is not an oxidation state: in a salt it's usually smaller, and in an alloy it also counts how the atoms share the space.", "Our own script averages the atoms' charges, and gives any maximum of the density on a bond between two like atoms of a non-metal or metalloid to those atoms.", "The values leave out spin–orbit coupling.", "The remaining notes are on the crystal's structure and ground state.", "r²SCAN leaves the 4f electron of trivalent Ce at the Fermi level, which can make an insulator a metal. A partly filled 4f shell has several states in r²SCAN, and a calculation can end in one that is up to 0.1 eV per atom above the lowest.", "Without spin–orbit coupling, a narrow gap in r²SCAN+rVV10 of a compound of Sb, Te, Hg or Tl can be too wide as well as too narrow.", "With spin–orbit coupling a gap in r²SCAN+rVV10 is usually too narrow, so it needn't be nearer the real one than the gap without."], "caution": "The crystal's structure or ground state is in some doubt; see the notes after the results.", "structure": {"cell": {"a": 4.092, "b": 17.432, "c": 12.429}, "sites": [["Sr", "4a", 0, 0.1091, 0], ["Sr", "4a", 0, 0.1253, 0.3738], ["Ce", "4a", 0, 0.209, 0.6724], ["Hg", "4a", 0, 0.4634, 0.23], ["S", "4a", 0, 0.0564, 0.6166], ["S", "4a", 0, 0.2865, 0.0255], ["S", "4a", 0, 0.303, 0.3201], ["S", "4a", 0, 0.3612, 0.6815], ["S", "4a", 0, 0.4967, 0.9167]], "relaxed_in": "r²SCAN+rVV10", "starting_structure": "a calculated one from the Alexandria database"}, "values": {"mean_charges_e": {"Sr": 1.56, "Ce": 1.94, "Hg": 0.48, "S": -1.11}, "charges_of_unlike_sites_e": {"S1": -0.82, "S2": -1.19, "S3": -1.17, "S4": -1.27, "S5": -1.09}, "mean_basin_volumes_Å3": {"Sr": 19.0, "Ce": 18.3, "Hg": 22.7, "S": 28.5}}, "ground_state": {"method": "r²SCAN+rVV10", "program": "our DFT code", "energy_above_hull_meV_per_atom": 29, "magnetic_order": "none"}, "notes_on_the_results": {"notes": ["The remaining notes are on the crystal's structure and ground state.", "Its Ce comes out tetravalent, with no moment, which is doubtful in a compound without N, O, F or Cl: in our tests Ce was trivalent in all 30 such compounds that had a gap and a measured structure, though most of their formulas ask for that. So the real crystal, if it exists, may have moments on Ce, and then a narrower gap or none, whatever the method's usual error."]}, "run_times": {"this_property": ["Our DFT code, r²SCAN+rVV10 single point with Bader charges (18 atoms, 120 k-points): 74 s on 16 vCPUs (Intel Xeon)."]}}